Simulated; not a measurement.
{"formula": "Li2YNpS4", "space_group": "P2/m", "property": "refractive index and optical absorption", "method": {"name": "r²SCAN by independent particles, moved to HSE06's gap, without excitons, local fields, phonons or spin–orbit coupling", "program": "dft", "known_error": "We have no test on magnets, and in our tests on 54 other crystals with direct gaps over 1.2 eV, it missed the refractive index measured below the gap by 3% on average."}, "notes": ["Spin–orbit coupling, which is left out, splits a partly filled f shell, and may change the gap and this spectrum markedly.", "The onsets share the error of HSE06's gap. We have no test on such magnets, and in our tests on four magnetic dioxides of actinides HSE06 missed the measured gap by 0.3 eV on average.", "The remaining notes are on the crystal's structure and ground state.", "A partly filled 5f shell has several states in r²SCAN, and a calculation can end in one that is up to 0.1 eV per atom above the lowest, with another gap and another ranking of the magnetic orders.", "The ground state's moments on neptunium are the spins alone, without the orbital moments that spin–orbit coupling brings. The real moments on neptunium, and their order, may be quite different, or they may vanish.", "r²SCAN puts the filled 5f levels of neptunium too high and the empty ones too low, so the real gap may be much wider than r²SCAN's.", "With spin–orbit coupling a gap in r²SCAN is usually too narrow, so it needn't be nearer the real one than the gap without.", "r²SCAN can choose the wrong magnetic order, or give one to a crystal that really has none."], "caution": "Some of these results are doubtful; see the notes after them.", "structure": {"cell": {"a": 6.596, "b": 3.971, "c": 6.882, "beta": 110.34}, "sites": [["Li", "1a", 0, 0, 0], ["Li", "1f", 0, 0.5, 0.5], ["Y", "1e", 0.5, 0.5, 0], ["Np", "1g", 0.5, 0, 0.5], ["S", "2m", 0.2488, 0, 0.7553], ["S", "2n", 0.2466, 0.5, 0.2426]], "relaxed_in": "r²SCAN", "starting_structure": "a calculated one from the Alexandria database"}, "values": {"refractive_index_at_long_wavelengths": 2.4, "electronic_permittivity": 5.77, "refractive_index_at_589_nm": 2.76, "refractive_index_at_589_nm_by_polarisation": {"at 10° from a": 2.48, "at 10° from c": 2.74, "along b": 3.04}, "birefringence_at_long_wavelengths": 0.234, "birefringence_at_589_nm": 0.558, "abbe_number": null, "onset_of_direct_absorption_at_1_per_μm_eV": 2.02, "onset_above_band_gap_eV": 0.22, "onset_of_direct_absorption_at_10_per_μm_eV": 2.51, "direct_absorption_at_589_nm_per_μm": 2.8, "efficiency_of_an_ideal_solar_cell_0.5_μm_thick_by_direct_absorption_percent": 19.6}, "ground_state": {"method": "r²SCAN", "program": "dft", "energy_above_hull_meV_per_atom": 22, "magnetic_order": "antiferromagnetic"}, "notes_on_the_results": {"notes": ["Every transition is moved up by 1.03 eV, which makes the least direct gap 1.87 eV, as in HSE06. The band gap in HSE06 is 1.80 eV, and without phonons nothing is absorbed between the two.", "The transition across r²SCAN's least direct gap is forbidden or nearly so: its Kane energy 2|p|²/m is under 0.01 eV. The first transition at that point whose mean Kane energy is 1 eV or more lies 2.59 eV higher.", "Some polarisation reaches 1 per μm at 1.99 eV, and at 2.26 eV all of them do, a spread of 0.26 eV. The first polarisation lies along b and the last at 23° from a, 90° apart.", "Up to 9 eV, the mean ε₂, smoothed by 0.1 eV, has peaks of 2.7 at 2.8 eV, 6.1 at 5.5 eV and 8.8 at 8.5 eV.", "Light of 589 nm lies above the direct gap, so the index there is the real part of a complex one, which we haven't tested and which can change fast with the wavelength. The mean index rises by 0.0189 from 656 to 486 nm, for an Abbe number of 93.2, which doesn't count, since the crystal absorbs at or near those wavelengths.", "Sunlight (AM1.5G) offers 19.6 mA/cm² above the band gap of 1.80 eV, of which a film 500 nm thick on a mirror, with no reflection at its front, absorbs 14.3 by direct transitions. With only the radiative loss of a perfect absorber with that gap, a film's efficiency would be 19.6%. That is as uncertain as the absorption near the edge.", "The shift exceeds the gap that it corrects, so the strength of the absorption near the edge is uncertain. Where that absorption is strong, the index is uncertain too, even at long wavelengths. In a magnet one shift for all transitions is crude, and those within an ion's own shell, which colour many such crystals, are missing. With Np, spin–orbit coupling could lower the edge by anything from almost nothing to about 1.2 eV, and no value from this spectrum is corrected for that. If p, d or f levels of Np form a band edge, spin–orbit coupling mixes them, which can brighten a weak or forbidden transition, though not one that parity forbids, and can shrink the spread between polarisations. r²SCAN misplaces the f levels of Np, so the transitions from or to them are unreliable."]}, "run_times": {"this_property": ["HSE06 single point with band energies, 2 runs (16 atoms, 3×3×3 k-mesh, bands at 5 k-points, spin-polarised): 4.8 to 8.2 min each on 16 vCPUs (Intel Xeon).", "PBEsol+U single point, 2 runs (16 atoms, 9 k-points, spin-polarised): 8 to 81 s each on 4 vCPUs (Intel Xeon).", "PBEsol+U search for the lowest filling of the orbitals (16 atoms, 9 k-points, spin-polarised, light settings): 23 s on 4 vCPUs (Intel Xeon).", "r²SCAN single point with independent-particle optics, 2 runs (16 atoms, 120 k-points, spin-polarised): 51 s (1 k-point for the optics, 57 empty bands) and 23 min (99 empty bands, k·p interpolation between the k-points) on 16 vCPUs (Intel Xeon).", "Together these used 9.9 vCPU-hours."]}}